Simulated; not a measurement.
{"formula": "Ga7AlO12", "space_group": "P-1", "property": "point defect", "of": {"defect": "O vacancy", "site": ["O", "2i", 0.4496, 0.2231, 0.4359]}, "method": {"name": "r²SCAN supercell at one k-point, searched from several starting structures in PBEsol, corrected for its size, and set against HSE06's band edges", "program": "VASP 6.6.1, with our DFT code for the band edges and the permittivity, and pydefect 0.10.1 for the correction", "known_error": "Seven anion vacancies' levels were 0.6 eV from measured ones on average; formation energies were 0.5 eV off for Schottky and Frenkel pairs, nearly all in halides, and a like calculation of neutral oxygen vacancies was 0.8 eV off."}, "notes": ["The remaining notes are on the crystal's structure and ground state.", "The gap in r²SCAN is typically 20 to 30% too narrow, by our tests."], "caution": "Some of these results are doubtful; see the notes after them.", "structure": {"cell": {"a": 7.48, "b": 7.593, "c": 8.363, "alpha": 72.73, "beta": 75.3, "gamma": 67.4}, "sites": [["Ga", "2i", 0.0273, 0.291, 0.2881], ["Ga", "2i", 0.0935, 0.0899, 0.7048], ["Ga", "2i", 0.1635, 0.6586, 0.0444], ["Ga", "2i", 0.2259, 0.4576, 0.4614], ["Ga", "2i", 0.2768, 0.0415, 0.0368], ["Ga", "2i", 0.3427, 0.8434, 0.4545], ["Ga", "2i", 0.4102, 0.4113, 0.7969], ["Al", "2i", 0.4709, 0.21, 0.2102], ["O", "2i", 0.0376, 0.3103, 0.5267], ["O", "2i", 0.0516, 0.276, 0.0557], ["O", "2i", 0.1235, 0.8831, 0.618], ["O", "2i", 0.1249, 0.8677, 0.1315], ["O", "2i", 0.197, 0.4721, 0.6954], ["O", "2i", 0.2207, 0.4358, 0.2195], ["O", "2i", 0.2924, 0.0622, 0.2753], ["O", "2i", 0.3099, 0.0189, 0.8047], ["O", "2i", 0.3752, 0.6338, 0.3697], ["O", "2i", 0.3802, 0.6229, 0.878], ["O", "2i", 0.4496, 0.2231, 0.4359], ["O", "2i", 0.4619, 0.1936, 0.9779]], "relaxed_in": "r²SCAN", "starting_structure": "an ordered model of a disordered alloy, made by putting other elements into a structure from the Materials Project or the Crystallography Open Database and relaxing it with the learned potential PET-OMat"}, "values": {"host_band_gap_eV": 4.38, "stable_charges": [2, 0], "further_charges_may_be_stable": true, "transition_levels": [{"charges": "+2/0", "above_valence_band_eV": 2.85, "below_conduction_band_eV": 1.53}], "formation_energy_with_fermi_level_at_valence_band_top_eV": {"+2": -4.05, "+1": -0.97, "0": 1.65}, "formation_energy_with_fermi_level_in_mid_gap_eV": 0.33, "growth_for_these_energies": {"favours_the_defect": "most", "chemical_potentials_from_elements_at_0_K_eV": {"O": -3.36}, "in_equilibrium_with": ["solid Al₂O₃ from the Materials Project", "solid GaO from our own calculations"]}, "opposite_growth": {"chemical_potentials_from_elements_at_0_K_eV": {"O": -1.1}, "in_equilibrium_with": ["O₂ gas at 1000 K and 1 bar"], "adds_to_formation_energy_eV": 2.26}, "capture_of_a_carrier": {"charge_before": 0, "captures": "hole", "zero_phonon_line_eV": 2.62, "relaxation_energy_eV": 1.3, "mean_phonon_energy_meV": 47, "huang_rhys_factor": 27.4, "classical_barrier_to_nonradiative_capture_eV": 0.34, "emission_peak_if_radiative_eV": 1.32, "emission_width_at_300_K_eV": 0.69}}, "ground_state": {"method": "r²SCAN", "program": "our DFT code", "energy_above_hull_meV_per_atom": 2, "magnetic_order": "none"}, "notes_on_the_results": {"notes": ["Charges from +2 to 0 were calculated, in a supercell of 120 atoms whose images lie 9.7 Å apart. There, at one mean-value k-point, away from Γ, VASP relaxed ten defect structures with PBEsol, and then, with r²SCAN, the best at each charge that the defect held. A relaxation stops, often at its first step in the second functional, once it is predicted to gain under 4 meV more in the first or 8 meV in the second, and that gain is counted. One that runs out of steps may have up to 50 meV left. The size correction (after Kumagai and Oba) uses a static permittivity of 9.6 to 12.1 by axis. Of three sites it is on the one that is lowest at a charge of +2, by 0.09 and 0.33 eV in PBEsol. Its other charges were started only there, and on another site its levels may differ. Of the twelve sites that O has, only three were calculated.", "Aligned by the mean electrostatic potential, HSE06's valence-band top lies 0.85 eV below r²SCAN's, and its conduction-band bottom 0.31 eV above r²SCAN's, whose gap is 3.21 eV with the supercell's settings. Unless it is said below, a deep level stays put while those edges move, so its depth changes by that edge's shift.", "The level (+2/0) takes more than one electron at once (negative U), and there the charge +1 lies 0.23 eV higher.", "At a charge of +2, one Ga atom nearby moves 1.2 Å away from the site, and then has 4 O at 1.82 to 2.22 Å. At a charge of 0, its 2 nearest Ga (at first 1.83 to 1.94 Å away) move by 0.1 to 0.3 Å inwards, and its nearest Al (at first 1.88 Å away) moves about 0.2 Å outwards.", "These energies put the crystal 2 meV per atom above its competing phases of other formulas, which is within the functional's error, so it is taken as level with them, which narrows the chemical potentials' range or fixes them.", "At a charge of 0 the defect can capture a hole from the valence-band top, which frees 2.62 eV. The atoms then move, by 3.9 amu^½ Å in mass-weighted distance, and give 1.30 eV to phonons, so the emission peaks at 1.32 eV. Of that relaxation, 0.31 eV is the correction for the cell's size, mostly for the ions' polarisation beyond it. The motion and its forces are only those within the cell. By the forces that set off that motion, the phonons' mean energy is 47 meV, and so the Huang–Rhys factor is 27. That makes the band 0.58 eV wide at half its height in the cold, and 0.69 eV at 300 K. The two states' parabolas cross 0.34 eV up, which is the classical barrier to capture without light. Any error in HSE06's gap passes into these energies. This capture is at the level (+1/0), 2.62 eV above the valence-band top and 1.76 eV below the conduction-band bottom. That isn't among the levels above, since the state at a charge of +1 misses being stable by 0.23 eV where it comes nearest. In that state, with one unpaired electron and 41% of the atoms' spin on one Ga, its 2 nearest Ga (at first 1.83 to 1.94 Å away) move by up to 0.2 Å outwards, and its nearest Al (at first 1.88 Å away) moves about 0.25 Å outwards. Stiff modes rule the phonons' mean energy, so the Huang–Rhys factor is a lower bound. The hole is taken from its band's edge, though by this method it first traps itself in this crystal, by 0.63 eV, which would lower the zero-phonon line by as much. In our tests in GaN, this method's emission peaks were 0.15 to 0.9 eV too low.", "No run was made at a negative charge, since the search stops where PBEsol shows no level of the defect's own for more electrons, so such a state isn't ruled out.", "A separate search, for the crystal's neutral vacancies, which our DFT code relaxed from a learned potential's guesses, found this defect lower, with a formation energy at the valence-band top of 0.93 eV at a charge of 0, though perhaps on another site. So a stable charge or a level may be missing or wrong here.", "O₂ is taken as no richer than at 1000 K and 1 bar, and all else is at 0 K. With the Fermi level less than 2.02 eV above the valence-band top its energy is below zero, so it would form until it had pushed the Fermi level back.", "Only the nearest neighbours are listed, so longer bonds may be left out. HSE06 often makes so wide a gap too narrow, by a few tenths of an eV or, in the widest, by over 2 eV, so levels may lie further from one edge or both than is given, and one just inside the true gap may be missed. The edges' error also passes into the formation energies of charged states, and of those with a shallow or localised carrier."]}, "run_times": {"this_property": ["Our DFT code, r²SCAN single point (40 atoms, 3×3×3 k-mesh): 16 s on 4 vCPUs (AMD EPYC 9R45).", "Our DFT code, HSE06 single point with band energies (40 atoms, 18 k-points, bands at 1 k-point): 4.1 min on 16 vCPUs (AMD EPYC).", "Our DFT code, r²SCAN single point with band energies (40 atoms, 48 k-points, bands at 4 k-points): 19 s on 16 vCPUs (AMD EPYC).", "Our DFT code, r²SCAN DFPT Γ-point phonons, permittivity and Born charges with their ground state (40 atoms, 3×3×3 k-mesh, further k-points of its own for the field's response): 4.3 min on 16 vCPUs (AMD EPYC).", "pydefect, finite-size charge corrections, 10 runs: 2 to 3 s each on 4 vCPUs (AMD EPYC), summing to 26 s.", "Its runs, timed or not, include those on the perfect crystal, and any on an element, but not those behind its hull of competing phases."]}}